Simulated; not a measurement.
{"formula": "Y2CH2", "space_group": "P-3m1", "property": "band gap", "method": {"name": "HSE06, without phonons or spin–orbit coupling", "program": "dft", "known_error": "In our tests HSE06 closed several narrow gaps, of up to 0.3 eV, and an optical one of 0.75 eV. A zero can also be false where the real crystal has a lower symmetry."}, "values": {"band_gap_eV": 0.0}, "structure": {"cell": {"a": 3.665, "c": 6.007}, "sites": [["Y", "2d", "1/3", "2/3", 0.2245], ["C", "1a", 0, 0, 0], ["H", "2d", "1/3", "2/3", 0.6102]], "relaxed_in": "r²SCAN", "starting_structure": "a measured one, of the deuterated compound, from the Crystallography Open Database"}, "ground_state": {"method": "r²SCAN", "program": "dft", "energy_above_hull_meV_per_atom": 0, "band_gap_eV": 0.0, "magnetic_order": "none"}, "notes_on_the_results": {"notes": ["The valence and conduction bands overlap, by at least 0.31 eV."]}, "run_times": {"this_property": ["HSE06 single point with band energies (5 atoms, 243 k-points, bands at 1 k-point): 15 s on 16 vCPUs (AMD EPYC)."]}}